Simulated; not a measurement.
{"step": "CCCHCO* → CHCC* + CO*", "face": "Ir(100)", "about": "Part of a network of reactions for the thermal atomic layer deposition of Ir on itself. The slab was cut from the crystal at rev-vdW-DF2's lattice (a = 3.859 Å), and is 7.7 Å thick, with its lowest 60% of atoms held. In rev-vdW-DF2 its surface energy is 22% above that of the lowest face that was tried, (111). In rev-vdW-DF2's tests of this slab with Cl, CO and an adatom, a finer k-mesh than the energies' moved an energy of adsorption by up to 0.009 eV (0.5%), a wider cell (where the site was the same) by 0.02 eV (0.9%), and more held layers by 0.06 eV (3.3%), where the percentages are of those energies' mean size. This face is as it was cut. A real clean Ir(100) takes on a denser, nearly hexagonal top layer, which many adsorbates undo, and which wasn't calculated.", "method": "Plane-wave PAW DFT in our DFT code. rev-vdW-DF2 made the structures and vibrations, from starts that learned potentials proposed, and r²SCAN+rVV10, optB88-vdW and RPBE are single points on those structures. optB88-vdW is close kin to rev-vdW-DF2, so their agreement shows little, and RPBE has no dispersion, so it binds large fragments too weakly. A star marks what is adsorbed. Each fragment is alone in its cell on a clean face, where a film that grows is crowded and rough. Energies are electronic, with no zero-point energy unless they say so. The slab is Ir80, with its lowest 48 atoms held, in a cell of 1.19 nm² by 25 Å, with a dipole correction. Its k-mesh is 2×2 shifted for structures and 3×3 shifted for energies, which are extrapolated from a Gaussian smearing of 0.2 eV. Each energy had a search for lower electronic states. rev-vdW-DF2's also tested for a magnet, and the other methods have spin only where it found one. Wavenumbers are with the slab held still, so by the reduced mass the stretch of a bond to one of its atoms is too low, by up to about half where that atom is much the lighter. Reactants and products are each at their lowest found, and apart, from runs that aren't among those timed here. Atoms count as bonded within 1.22 times the sum of their covalent radii plus 0.1 Å, and hollows of different stacking aren't told apart.", "search": "The learned potential PET-MAD began 18 scans and 40 guesses with the bonds half made, and refined the lowest, which it also tried at 24 other places. Another learned potential climbed from 32 copies of the lowest tops. DFT tried 4 of the lowest paths, and a lower one may exist. Moves between sites and conformers are taken to be faster than the step. One calculator jumped between all these structures, which is the likely cause of any warning on its trajectory's energy.", "known_errors": ["Against 15 barriers of small molecules on Ru, Rh, Ir and NiAl, derived from measurements (three are those of functionals that match molecular beams, one of them RPBE), the mean absolute error was 0.41 eV (46% of the mean size) in rev-vdW-DF2, 0.50 (55%) in r²SCAN+rVV10, 0.35 (39%) in optB88-vdW and 0.16 (18%) in RPBE. On average rev-vdW-DF2 put the 7 from the gas 0.56 eV (77%) too low, the 5 splittings on the surface 0.29 eV (31%) too low and the 3 recombinations 0.28 eV (22%) too high. In rev-vdW-DF2, 29 differences between them of over 0.2 eV (0.87 on average) were 58% off, and 86% had the right sign. So rev-vdW-DF2 missed our pass mark (0.2 eV and 25%, with differences under 50% off and 85% right in sign). RPBE met it. Trends between faces are barely tested. No measured case had a halogen, a precursor or a large ligand, or was on Mo or a silicide.", "A random 162 steps were searched again on PET-MAD alone, about three times as hard and from another seed. In rev-vdW-DF2 its top was over 0.1 eV lower (about 14% of a typical barrier) in 24, and that much higher in 11. Only 10 of the lower ones were converged saddles that lead to the products, and those were at most 0.5 eV lower.", "As a test of the program alone, VASP made r²SCAN+rVV10 single points on the same structures for 1099 steps of smaller fragments without spin. Its barriers differed from our DFT code's by a mean 0.004 eV (0.6% of their mean size), and by at most 0.03."], "outcome": "The top is a saddle that was converged on DFT's forces, with a negative curvature along its mode. DFT relaxations from its two sides gave the structures before and after it. Those could stop at 0.05 eV/Å, so either may be a shelf and no true minimum.", "top_above_the_reactants_eV": {"rev-vdW-DF2": 0.83, "r²SCAN+rVV10": 0.85, "optB88-vdW": 0.8, "RPBE": 0.82, "range": "0.05 eV, 6% of their mean size (0.05 eV without RPBE)"}, "reaction_energy_eV": {"rev-vdW-DF2": -0.34, "r²SCAN+rVV10": -0.45, "optB88-vdW": -0.39, "RPBE": -0.43, "range": "0.11 eV, 27% of their mean size (0.11 eV without RPBE)", "signs": "agree"}, "rates": {"about": "By transition-state theory, at kT/h over the highest in free energy of the top and the two sides, with no tunnelling, diffusion or count of equivalent paths. Where two fragments meet, a constant is per site, and is to be multiplied by both coverages. The adsorbate's atoms vibrate harmonically on a rigid slab, with imaginary modes and those under 50 cm⁻¹ raised to that, which understates the entropy of what is loosely bound.", "°C": [200, 300, 400], "forward": {"rev-vdW-DF2_zero_point_change_to_the_top_eV": -0.09, "rev-vdW-DF2_prefactor_over_the_top_at_300_°C_per_s": "2.2e+13", "log10_rate_constant_per_s": {"rev-vdW-DF2": [5.3, 6.8, 7.8], "r²SCAN+rVV10": [5.1, 6.6, 7.7], "optB88-vdW": [5.6, 7.0, 8.0], "RPBE": [5.4, 6.9, 7.9], "range": [0.5, 0.4, 0.3], "range_without_RPBE": [0.5, 0.4, 0.3]}}, "backward": {"rev-vdW-DF2_zero_point_change_to_the_top_eV": -0.04, "rev-vdW-DF2_prefactor_over_the_top_at_300_°C_per_s": "2.3e+12", "log10_rate_constant_per_s": {"rev-vdW-DF2": [0.3, 2.4, 3.9], "r²SCAN+rVV10": [-1.1, 1.3, 2.9], "optB88-vdW": [0.1, 2.2, 3.7], "RPBE": [-0.5, 1.7, 3.3], "range": [1.4, 1.1, 1.0], "range_without_RPBE": [1.4, 1.1, 1.0]}}}, "in_rev-vdW-DF2": {"apart": {"CCCHCO*": "C to 2 Ir (×2); C to 1 Ir (×2)", "CHCC*": "C to 2 Ir (×3)", "CO*": "C to 1 Ir"}, "along_the_path": {"before": {"eV_against_the_top_on_the_structures_mesh": -0.82, "parting_C3–C5_Å": 1.51, "bonded": "C to 2 Ir (×2); C to 1 Ir (×2)"}, "top": {"eV_against_the_top_on_the_structures_mesh": 0.0, "parting_C3–C5_Å": 2.09, "bonded": "C to 2 Ir (×2); C to 1 Ir (×2)"}, "after": {"eV_against_the_top_on_the_structures_mesh": -0.76, "parting_C3–C5_Å": 3.12, "bonded": "C to 2 Ir (×2); C to 1 Ir (×2)"}}, "at_the_top": {"bonds_to_the_slab_Å": {"C1–Ir(s)": [1.96, 2.02], "C2–Ir(s)": [2.07, 2.19], "C3–Ir(s)": [2.03], "C5–Ir(s)": [1.95]}, "own_bonds_Å": {"C1–C2": 1.44, "C2–C3": 1.4, "C3–H4": 1.09, "C5–O6": 1.17}, "bader_charge_e": -0.68, "bader_charges_e": {"C1": -0.27, "C2": -0.22, "C3": -0.14, "H4": 0.12, "C5": 0.91, "O6": -1.07}, "work_function_eV": {"clean": 5.81, "with_it": 5.67}, "d_band_centre_of_the_bonded_atoms_when_clean_eV": -2.02, "largest_move_of_a_slab_atom_Å": 0.19, "wavenumbers_cm-1": "561i 53 124 241 302 372 384 418 439 486 508 593 717 933 978 1279 1843 3092", "structure_Å": "C1 0.00 0.00 1.21; C2 -1.39 -0.04 1.55; C3 -2.21 -1.07 2.03; H4 -2.14 -1.66 2.94; C5 -4.29 -0.88 1.95; O6 -4.67 -0.61 3.03; Ir(s) 0.89 -1.44 0.11; Ir(s) 0.92 1.32 0.10; Ir(s) -1.88 -1.60 0.10; Ir(s) -1.86 1.34 0.08; Ir(s) -4.62 -1.44 0.12"}}, "run_times": ["a search for a fragment's poses with the learned potential PET-MAD (86 atoms): 851 s on 16 vCPUs (AMD EPYC).", "a search for a step's saddles with the learned potential PET-MAD (86 atoms): 1,043 s on 16 vCPUs (AMD EPYC).", "rev-vdW-DF2 search for a saddle and its ends in our DFT code, with the learned potential PET-MAD choosing the steps, 2 runs (86 atoms): 1,057 to 1,465 s each on 16 vCPUs (AMD EPYC, Intel Xeon).", "rev-vdW-DF2 relaxation of a slab in our DFT code (80 atoms): 58 s on 16 vCPUs (Intel Xeon).", "rev-vdW-DF2 single point on a slab in our DFT code, with a search for lower electronic states, 3 runs (80 to 86 atoms): 29 to 1,015 s each on 16 vCPUs (AMD EPYC, Intel Xeon).", "r²SCAN+rVV10 single point on a slab in our DFT code, with a search for lower electronic states, 2 runs (80 to 86 atoms): 193 to 259 s each on 16 vCPUs (AMD EPYC, Intel Xeon).", "optB88-vdW single point on a slab in our DFT code, with a search for lower electronic states, 2 runs (80 to 86 atoms): 49 to 71 s each on 16 vCPUs (AMD EPYC).", "RPBE single point on a slab in our DFT code, with a search for lower electronic states, 2 runs (80 to 86 atoms): 56 to 68 s each on 16 vCPUs (AMD EPYC, Intel Xeon).", "searches for saddles and their ends with a learned potential, and not DFT (86 atoms): 18 s on one shared H100.", "rev-vdW-DF2 force constants of an adsorbate by finite differences in our DFT code (86 atoms): 749 s on 16 vCPUs (AMD EPYC)."]}